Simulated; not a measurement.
{"formula": "CoNiGa2", "space_group": "Cmcm", "property": "orbital make-up of the electronic states", "method": {"name": "r²SCAN, with Löwdin's projections of the states", "program": "our DFT code", "known_error": "In our tests on 61 crystals, our DFT code and VASP agreed within 0.05 eV on a centre and 1 point on a share nine times in ten, but another choice of orbitals often changes a share by 10 to 60% of itself, and typically moves a centre by 0.1 eV, or by 0.3 for an early metal's d and 0.7 for a metal's p."}, "notes": ["Our DFT code projects the states on free atoms' orbitals, made orthogonal by Löwdin's method, and our own script averages over energy, so counts and shares are approximate.", "A shell's centre is the mean energy of the middle 80% of its filled states, over all its element's atoms, and its marks are the means around their 10% and 90% points. Its count includes its share of the bonds, so a formally empty shell has one too.", "Energies are from the Fermi level, and states are counted down to −12 eV, or −17 for Ga 4s and Ga 4p. A shell may have gaps between its marks, so its centre is a mean and needn't be a level. Weight in a distant band can pull a mark far out, and the centre too.", "Densities of states are of both spins, and are converged to about 5%, except beside narrow peaks and in dips. Those at the Fermi level are averaged over about 0.1 eV, so beside a steep edge they take in its tail.", "The rest of the states lies in shells that aren't named, such as most elements' outer s, or in no orbital, as between the atoms. Most metals' empty p shells aren't projected on, so their neighbours' counts and shares take in part of that weight.", "The remaining notes are on the crystal's structure and ground state.", "r²SCAN puts the magnetic metals Cr, Fe and Co too low in energy beside many of their compounds, so one that has been made can seem unstable, most of all where that element is among its competing phases.", "r²SCAN can give a metal moments that are too large, or that the real one lacks, and can choose the wrong order."], "values": {"filled_shells": {"Co 3d": {"electrons_per_atom": 8.0, "centre_eV": -2.16, "lower_mark_eV": -4.2, "upper_mark_eV": -0.9}, "Ni 3d": {"electrons_per_atom": 8.9, "centre_eV": -2.44, "lower_mark_eV": -4.2, "upper_mark_eV": -1.3}, "Ga 4s": {"electrons_per_atom": 1.1, "centre_eV": -7.95, "lower_mark_eV": -11.1, "upper_mark_eV": -4.3}, "Ga 4p": {"electrons_per_atom": 2.4, "centre_eV": -4.8, "lower_mark_eV": -9.4, "upper_mark_eV": -1.4}}, "states_at_the_fermi_level_per_eV_per_atom": 0.24, "mean_states_per_eV_per_atom_in_ranges_from_the_fermi_level": {"−1.5 to 0 eV": 0.72, "−0.3 to 0 eV": 0.28, "0 to 0.3 eV": 0.29, "0 to 1.5 eV": 0.38}, "shares_at_the_fermi_level_percent": {"Co 3d": 35, "Ga 4p": 29, "Ni 3d": 23, "Ga 4s": 5, "the rest": 8}, "states_at_the_fermi_level_per_eV_per_atom_of_its_element": {"Co 3d": 0.33, "Ni 3d": 0.22, "Ga 4s": 0.026, "Ga 4p": 0.14}}, "structure": {"cell": {"a": 5.734, "b": 8.144, "c": 4.082}, "sites": [["Co", "4c", 0, 0.1277, 0.25], ["Ni", "4c", 0, 0.6249, 0.25], ["Ga", "8g", 0.2524, 0.3762, 0.25]], "relaxed_in": "r²SCAN", "starting_structure": "a calculated one from the Open Quantum Materials Database"}, "ground_state": {"method": "r²SCAN", "program": "our DFT code", "energy_above_hull_meV_per_atom": 35, "magnetic_order": "ferromagnetic"}, "notes_on_the_results": {"notes": ["Within 1.5 eV of the Fermi level the density of states, per eV and atom and averaged over about 0.1 eV, is highest (1.45) at −1.25 eV. Within 1.5 eV of the Fermi level it is lowest (0.24) at +0.05 eV."]}, "run_times": {"this_property": ["Our DFT code, r²SCAN single point with density of states (8 atoms, 576 k-points, 3,136-point k-mesh for the density of states, spin-polarised): 29 s on 16 vCPUs (AMD EPYC)."]}}